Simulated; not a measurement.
{"property": "formation energy and charge levels of a defect in a 2D semiconductor or insulator", "host": "monolayer MoSe₂ (2H)", "formula": "MoSe2", "defect": "Hf on a site of Mo", "symbol": "Hf_Mo", "series": ["Atoms on a site of Mo, in monolayer MoSe₂, with what is put in changing", "Monolayers with Hf on the site of a cation, with the host changing"], "method": "Plane-wave PAW DFT in our DFT code, on a free-standing monolayer that repeats only in its plane, with no symmetry and no vibrations. r²SCAN+rVV10 made 60 rough relaxations in a cell of 48 sites at one k-point, from different sites, remade bonds, random moves and net spins, and from the lowest neutral shapes among 120 relaxations in the learned potential PET-MAD and in another. r²SCAN+rVV10 relaxed the lowest few at each charge in the main cell of 108 sites at Γ, and HSE06, which has no dispersion here, relaxed the lowest few of those, and each charge's shape at the next. r²SCAN+rVV10 also tried HSE06's lowest. rev-vdW-DF2 relaxed only r²SCAN+rVV10's lowest, or failing that HSE06's. Each of these three functionals has its own lattice, which is held. Forces were brought under 0.025 eV/Å. The charges from −2 to +2 were tried. The screened hybrid is a single point on HSE06's structure. It is r²SCAN with a share of exact exchange that follows the sheet's calculated screening, from 6% at short range to 100% at long range. Spin–orbit coupling is only in the values that name it, which are single points with any moment along the normal. Each listed charge's lowest state in the main cell was tested by our DFT code's search for lower electronic states. A charged cell is corrected to a lone defect by our own form of the dielectric-slab correction (after Komsa and others, Phys. Rev. X 4, 031044), with r²SCAN+rVV10's static polarisabilities and the far atoms' potentials.", "lab_check_and_known_error": "This kind missed its lab check for levels, sites and ionisation energies, and passed it for the type of doping. The levels were measured by tunnelling in Mo and W dichalcogenides on substrates, while these sheets are free, and are themselves uncertain by 0.1 to 0.35 eV. With spin–orbit shifts added, HSE06's one-electron levels missed 21 measured depths by 0.30 eV on average (14% of the gap, against a mark of 10%), mostly by being shallower, and ordered 87% of clearly different pairs rightly. Its charge transition levels missed 12 by 0.29 eV (15%), the screened hybrid's by 0.27 (14%), and both ordered only 55% rightly. HSE06 had the measured type of doping in 24 of 26 cases, and the site, shape or spin in 10 of 14, some of them measured on thicker crystals, and two hosts' ionisation energies missed by 3% on average. Before doubtful measurements were set aside those were 25 of 29, 10 of 15 and, for three hosts, 6%. No formation energy was checked against a measurement. In r²SCAN+rVV10, and mostly in Mo and W dichalcogenides, a cell about twice as large moved formation energies and levels by 0.02 eV on average (under 1% of the mean energy or gap), though a shallow carrier's can move by 0.2. In that functional VASP repeated 49 formation energies to 0.02 eV on average (0.7% of their mean size), and 99 levels to under 0.01 eV (0.3% of the gap). In 59 cases from across this kind, a search with three times the starts found an HSE06 state that was over 0.1 eV lower (4% of a typical gap) at 10 of 195 charges, by up to 0.85 eV, though at none in a Mo or W dichalcogenide.", "definitions": "A defect counts as named while its guests stay near their sites and no other atom leaves its own by most of a bond. Other defects of the same atoms, such as swaps, weren't searched in full. Charge transition levels are thermodynamic, between the lowest shapes and spins found at each charge, and include the weakly screened energy of charging a sheet in vacuum. Of the band gaps, only the screened hybrid's and G₀W₀'s have that energy too, so a level just beyond another method's edge (a negative depth) can be inside a free sheet's gap. The screened hybrid's depths can be a few tenths of an eV too large, as its gap is mostly wider than G₀W₀'s and lacks spin–orbit coupling. A substrate or a dielectric would narrow the gap, and make donors and acceptors shallower. A carrier spreads over the cell if its mean weight on the outer half of the atoms is over 60% of that on all. A charge that is only such a carrier isn't counted, and a method that doesn't hold a charge has no value for its levels. A defect that is positive at mid-gap acts as a donor, and one that is negative as an acceptor, while a neutral one may still be a deep trap. There two charges are given where a level lies within 0.1 eV, and a neutral defect's spread carrier counts as given up. The screening length is 2π times the in-plane polarisability. One-electron levels are Kohn–Sham eigenvalues above that method's valence band, aligned by the far atoms with no charge correction. They're among the ten bands on either side of the last filled one, less those that spread over the cell. Without spin or spin–orbit coupling each holds two electrons. HSE06's solid reservoirs have r²SCAN+rVV10's cells, which are scaled to its own minimum unless they hold layers, chains or molecules. In a limit that is rich in one of the host's elements, the monolayer sets the other's, and no further compound is considered. A method in which the monolayer is unstable against its elements has no such limits. Heights count from the bent sheet, and nearest atoms are in Å from the defect's middle, with z along the normal. Moments are Hirshfeld's. A small v is a vacancy.", "notes": ["Hf_Mo(+1) has another spin within 0.05 eV in HSE06, so its spin is undecided.", "Hf_Mo(+1) ended with other moments in r²SCAN+rVV10 with spin–orbit coupling than it started with.", "Hf_Mo(0) has another spin within 0.05 eV in HSE06, so its spin is undecided.", "At the charge +2, HSE06 didn't hold a further hole at the defect."], "host_values": {"lattice_constants_Å": {"HSE06": [3.281], "r²SCAN+rVV10": [3.304], "rev-vdW-DF2": [3.304]}, "bonds_in_HSE06_Å": {"Mo–Se": [2.51]}, "band_gap_eV": {"HSE06": 1.98, "screened hybrid": 2.44, "r²SCAN+rVV10": 1.57, "rev-vdW-DF2": 1.49, "r²SCAN+rVV10 with spin–orbit coupling": 1.46, "G₀W₀ from r²SCAN, on HSE06's structure": 2.18}, "valence_band_from_the_vacuum_eV": {"HSE06": -5.72, "screened hybrid": -5.99, "r²SCAN+rVV10": -5.58, "rev-vdW-DF2": -5.53, "r²SCAN+rVV10 with spin–orbit coupling": -5.48}, "static_screening_length_in_r²SCAN+rVV10_Å": 49.5, "carriers_trapped_by_the_perfect_sheet": {"about": "In the same cells and methods, the sheet with no defect was searched for a pair of holes or of electrons that traps itself, from joined atoms and broken bonds, and in HSE06 for a single carrier, from a few distortions. A positive depth means that they are lower trapped than in the band, and a negative one that the state is metastable. No barrier to trapping was calculated, and none of this was checked against a measurement.", "states": [{"carriers": "an electron", "structure_in_HSE06": "No bond is made or broken. The largest moment is 0.53 μB, on Mo.", "transition": "(0/-1)", "below_the_conduction_band_eV": {"HSE06": -0.29, "screened hybrid": -0.07}}]}, "formation_energy_eV_per_formula_unit": {"HSE06": -2.31, "r²SCAN+rVV10": -2.05, "rev-vdW-DF2": -1.85}}, "formation_energy_when_neutral_eV": {"from hcp Hf and bcc Mo": {"HSE06": -0.43, "r²SCAN+rVV10": -0.6, "rev-vdW-DF2": -0.33}, "on the two limits": "They are lower bounds, since a guest's own compounds with the host's elements may form first, which can raise them by several eV.", "Mo-rich, with Hf from hcp Hf": {"HSE06": -0.43, "r²SCAN+rVV10": -0.6, "rev-vdW-DF2": -0.33}, "Se-rich, with Hf from hcp Hf": {"HSE06": -2.74, "r²SCAN+rVV10": -2.64, "rev-vdW-DF2": -2.17}}, "charge_with_the_Fermi_level_at_mid_gap": {"HSE06": "-1", "screened hybrid": "-1", "r²SCAN+rVV10": "-1", "rev-vdW-DF2": "-1"}, "charges_stable_within_the_gap": {"HSE06": [0, -1, -2], "screened hybrid": [1, 0, -1, -2]}, "charge_transition_levels": [{"transition": "(+1/0)", "from_the_vacuum_eV": {"HSE06": -5.73, "screened hybrid": -5.74, "r²SCAN+rVV10": -5.72, "rev-vdW-DF2": -5.72, "r²SCAN+rVV10 with spin–orbit coupling": -5.72}, "above_the_valence_band_eV": {"HSE06": -0.01, "screened hybrid": 0.25, "r²SCAN+rVV10": -0.14, "rev-vdW-DF2": -0.19, "r²SCAN+rVV10 with spin–orbit coupling": -0.24}, "below_the_conduction_band_eV": {"HSE06": 1.98, "screened hybrid": 2.19, "r²SCAN+rVV10": 1.71, "rev-vdW-DF2": 1.68, "r²SCAN+rVV10 with spin–orbit coupling": 1.7}}, {"transition": "(0/-1)", "from_the_vacuum_eV": {"HSE06": -4.96, "screened hybrid": -4.97, "r²SCAN+rVV10": -4.97, "rev-vdW-DF2": -5.0, "r²SCAN+rVV10 with spin–orbit coupling": -4.95}, "above_the_valence_band_eV": {"HSE06": 0.76, "screened hybrid": 1.02, "r²SCAN+rVV10": 0.61, "rev-vdW-DF2": 0.53, "r²SCAN+rVV10 with spin–orbit coupling": 0.53}, "below_the_conduction_band_eV": {"HSE06": 1.21, "screened hybrid": 1.42, "r²SCAN+rVV10": 0.96, "rev-vdW-DF2": 0.96, "r²SCAN+rVV10 with spin–orbit coupling": 0.93}}, {"transition": "(-1/-2)", "from_the_vacuum_eV": {"HSE06": -4.16, "screened hybrid": -4.16, "r²SCAN+rVV10": -4.17, "rev-vdW-DF2": -4.21, "r²SCAN+rVV10 with spin–orbit coupling": -4.15}, "above_the_valence_band_eV": {"HSE06": 1.56, "screened hybrid": 1.82, "r²SCAN+rVV10": 1.41, "rev-vdW-DF2": 1.32, "r²SCAN+rVV10 with spin–orbit coupling": 1.33}, "below_the_conduction_band_eV": {"HSE06": 0.41, "screened hybrid": 0.61, "r²SCAN+rVV10": 0.16, "rev-vdW-DF2": 0.17, "r²SCAN+rVV10 with spin–orbit coupling": 0.14}}], "agreement_of_the_methods": "HSE06, r²SCAN+rVV10 and rev-vdW-DF2 agree on the sign of the formation energy from the elements, and span 0.27 eV, or 45% of the largest. HSE06, screened hybrid, r²SCAN+rVV10 and rev-vdW-DF2 agree on its charge at mid-gap. From the vacuum, the 4 functionals' (+1/0) levels span 0.02 eV, or 1% of HSE06's gap. From the vacuum, the 4 functionals' (0/-1) levels span 0.04 eV, or 2% of HSE06's gap. From the vacuum, the 4 functionals' (-1/-2) levels span 0.05 eV, or 3% of HSE06's gap.", "states": [{"charge": 1, "method": "HSE06", "net_spin_μB": 3, "structure": "One Hf lies on a site of Mo, with 6 Se at 2.62 Å and 6 Mo at 3.39 Å.", "largest_moments_μB": ["Mo 0.39", "Mo 0.39", "Mo 0.39", "Mo 0.39", "Mo 0.39", "Mo 0.39", "Hf 0.27"], "Bader_charges_e": ["Hf +1.91"], "one_electron_levels_in_the_gap_eV": {"HSE06": ["1.50: up, empty, 74% on Mo, 26% on Se", "1.97 (×2): up, empty, 56% on Mo, 43% on Se", "0.61 (×2): down, empty, 64% on Mo, 28% on Se, 8% on Hf", "0.76: down, empty, 56% on Mo, 32% on Se, 11% on Hf"], "r²SCAN+rVV10 with spin–orbit coupling": ["0.17 (×2): empty", "0.25: empty", "1.28: empty", "1.40: empty"]}, "charge_correction_eV": 0.69, "nearest_atoms": ["Hf 0.00 0.00 0.00", "Se 0.00 2.02 1.67", "Se 1.75 -1.01 1.67", "Se -1.75 -1.01 1.67", "Se 0.00 2.02 -1.67", "Se 1.75 -1.01 -1.67", "Se -1.75 -1.01 -1.67", "Mo -1.66 2.95 0.00", "Mo 1.73 -2.92 0.00", "Mo 3.39 -0.04 0.00", "Mo 1.66 2.95 0.00", "Mo -3.39 -0.04 0.00", "Mo -1.73 -2.92 0.00"], "next_states_found": [{"higher_by_eV": {"HSE06": 0.02}, "net_spin_μB": 1, "structure": "One Hf lies on a site of Mo, with 6 Se at 2.62 Å and 6 Mo at 3.39 Å. Its moments are opposed (a broken-symmetry state), so this isn't a true gap between multiplets."}]}, {"charge": 0, "method": "HSE06", "net_spin_μB": 2, "structure": "One Hf lies 0.05 Å sideways from a site of Mo, with 6 Se at 2.61 (×4) and 2.64 (×2) Å and 6 Mo at 3.29 (×2), 3.38 (×2) and 3.43 (×2) Å.", "largest_moments_μB": ["Mo 0.42", "Mo 0.42", "Mo 0.38", "Mo 0.38", "Hf 0.18"], "Bader_charges_e": ["Hf +1.89"], "one_electron_levels_in_the_gap_eV": {"HSE06": ["1.69: up, empty, 72% on Mo, 28% on Se", "0.75: down, empty, 63% on Mo, 29% on Se, 8% on Hf", "0.81: down, empty, 58% on Mo, 31% on Se, 10% on Hf"], "r²SCAN+rVV10 with spin–orbit coupling": ["0.00: filled", "0.29: empty", "0.34: empty", "1.31: empty"]}, "nearest_atoms": ["Hf 0.00 0.00 0.00", "Se -1.78 -1.03 1.66", "Se 1.70 -1.03 1.69", "Se 1.70 -1.03 -1.69", "Se -1.78 -1.03 -1.66", "Se -0.05 1.99 1.69", "Se -0.05 1.99 -1.69", "Mo 3.29 -0.01 0.00", "Mo 1.64 2.86 0.00", "Mo -1.68 2.93 0.00", "Mo 1.69 -2.92 0.00", "Mo -3.43 -0.06 0.00", "Mo -1.77 -2.94 0.00"], "next_states_found": [{"higher_by_eV": {"HSE06": 0.01}, "net_spin_μB": 0, "structure": "One Hf lies on a site of Mo, with 6 Se at 2.61 (×4) and 2.64 (×2) Å and 6 Mo at 3.30 (×2), 3.38 (×2) and 3.43 (×2) Å. Its moments are opposed (a broken-symmetry state), so this isn't a true gap between multiplets."}]}, {"charge": -1, "method": "HSE06", "net_spin_μB": 1, "structure": "One Hf lies 0.06 Å sideways from a site of Mo, with 6 Se at 2.59 (×2) and 2.63 (×4) Å and 6 Mo at 3.28 (×2), 3.34 (×2) and 3.43 (×2) Å.", "largest_moments_μB": ["Mo 0.40", "Mo 0.40", "Hf 0.08"], "Bader_charges_e": ["Hf +1.87"], "one_electron_levels_in_the_gap_eV": {"HSE06": ["0.05: up, filled, 61% on Mo, 33% on Se, 6% on Hf", "0.15: up, filled, 71% on Mo, 25% on Se", "0.18: up, filled, 63% on Mo, 30% on Se, 7% on Hf", "1.89: up, empty, 72% on Mo, 28% on Se", "0.17 (×2): down, filled, 66% on Mo, 28% on Se, 6% on Hf", "0.92: down, empty, 60% on Mo, 31% on Se, 9% on Hf"], "r²SCAN+rVV10 with spin–orbit coupling": ["0.07 (×2): filled", "0.18 (×2): filled", "0.45: empty"]}, "charge_correction_eV": 0.74, "nearest_atoms": ["Hf 0.00 0.00 0.00", "Se 1.68 -0.97 1.71", "Se 1.68 -0.97 -1.71", "Se -0.05 2.03 1.67", "Se -1.78 -0.97 1.67", "Se -0.05 2.03 -1.67", "Se -1.78 -0.97 -1.67", "Mo 1.61 -2.86 0.00", "Mo 3.28 0.03 0.00", "Mo 1.63 2.92 0.00", "Mo -1.72 -2.87 0.00", "Mo -1.69 2.98 0.00", "Mo -3.43 -0.03 0.00"]}, {"charge": -2, "method": "HSE06", "net_spin_μB": 0, "structure": "One Hf lies on a site of Mo, with 6 Se at 2.61 Å and 6 Mo at 3.34 Å.", "Bader_charges_e": ["Hf +1.85"], "one_electron_levels_in_the_gap_eV": {"HSE06": ["0.31 (×3): filled, 61% on Mo, 31% on Se, 7% on Hf"], "r²SCAN+rVV10 with spin–orbit coupling": ["0.17 (×2): filled", "0.31 (×4): filled"]}, "charge_correction_eV": 2.93, "nearest_atoms": ["Hf 0.00 0.00 0.00", "Se 0.00 1.99 1.69", "Se 0.00 1.99 -1.69", "Se 1.72 -1.00 1.69", "Se -1.73 -1.00 1.69", "Se -1.73 -1.00 -1.69", "Se 1.73 -1.00 -1.69", "Mo 1.66 2.90 0.00", "Mo -1.66 2.90 0.00", "Mo 1.68 -2.89 0.00", "Mo 3.34 -0.01 0.00", "Mo -3.34 -0.01 0.00", "Mo -1.68 -2.89 0.00"]}], "run_times": ["r²SCAN+rVV10 single point in our DFT code (48 atoms): 16 s on 4 vCPUs (AMD EPYC).", "r²SCAN+rVV10 rough relaxations of the search, up to eight in turn, in our DFT code, 15 runs (48 atoms): 75 to 1,377 s each on 4 vCPUs (AMD EPYC, Intel Xeon).", "relaxations with a learned potential, and not DFT (48 atoms): 8 s on one shared H100.", "relaxations with the learned potential PET-MAD, and not DFT (48 atoms): 147 s on 16 vCPUs (AMD EPYC).", "r²SCAN+rVV10 single point in our DFT code, 6 runs (108 atoms): 37 to 104 s each on 16 vCPUs (AMD EPYC).", "r²SCAN+rVV10 relaxation in our DFT code, 8 runs (108 atoms): 58 to 239 s each on 16 vCPUs (AMD EPYC, Intel Xeon).", "HSE06 single point in our DFT code (108 atoms): 18 s on one H200.", "HSE06 relaxation in our DFT code, 8 runs (108 atoms): 14 to 21 s each on one H200.", "HSE06 relaxation in our DFT code (108 atoms): 26 s on one H100.", "HSE06 search for a lower electronic state in our DFT code, 4 runs (108 atoms): 40 to 55 s each on one H200.", "r²SCAN+rVV10 search for a lower electronic state in our DFT code, 5 runs (108 atoms): 263 to 794 s each on 16 vCPUs (AMD EPYC).", "screened hybrid single point in our DFT code (108 atoms): 23 s on one H200.", "screened hybrid single point with a search for a lower electronic state in our DFT code, 4 runs (108 atoms): 40 to 109 s each on one H200.", "rev-vdW-DF2 single point in our DFT code (108 atoms): 30 s on 16 vCPUs (AMD EPYC).", "rev-vdW-DF2 relaxation with a search for a lower electronic state in our DFT code, 4 runs (108 atoms): 75 to 216 s each on 16 vCPUs (AMD EPYC).", "r²SCAN+rVV10 spin–orbit single point in our DFT code (108 atoms): 14 s on one H200.", "r²SCAN+rVV10 spin–orbit single point with a search for a lower electronic state in our DFT code, 4 runs (108 atoms): 20 to 94 s each on one H200."]}